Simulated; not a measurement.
{"formula": "Co3PtTe8", "space_group": "C2/m", "property": "optical response and colour of a metal", "method": {"name": "r²SCAN+rVV10", "program": "dft", "known_error": "In our tests on 21 metals, its reflectance near 633 nm missed the measured one by 4 percentage points in the median, but by 19 to 28 in copper, TiN and AuAl₂, and in an earlier test by 38 in VN."}, "notes": ["The spectrum is that of independent particles, without local fields or spin–orbit coupling. The free electrons' damping isn't calculated, but taken as 0.1 eV. The transitions between bands are smeared by 0.1 eV, and their lifetimes, which would smooth peaks and dips, are left out.", "A reflectance is a flat surface's at normal incidence, and the colour is that of its mirror reflection in daylight. They and ε are means over polarisations. The film is free-standing and has that mean ε, and the sunlight is AM1.5G. The sphere is far smaller than the wavelength, and a value for a range is a mean over photon energy.", "Local fields would change ε most for light polarised perpendicular to its layers.", "The lowest plasmon is taken as the first energy at which ε₁ rises through zero with an ε₂ under 2, or under 5 if that zero is sharp. The strongest peak of energy loss can lie far higher. Over 8 eV ε₁ often grazes zero, so the plasmon can be many eV wide, and another zero could have counted. Its energy hasn't been tested against measurement."], "values": {"unscreened_plasma_energy_of_free_electrons_eV": 4.03, "least_unscreened_plasma_energy_over_polarisations_eV": 2.96, "polarisation_of_plasmon_and_onset": "in the direction in which the crystal conducts best", "lowest_plasmon_eV": 18.81, "interband_onset_eV": null, "reflectance_percent": {"450 nm": 49, "550 nm": 56, "633 nm": 53, "650 nm": 53}, "permittivity_at_633_nm": {"ε1": 1.8, "ε2": 21}, "interband_ε2": {"0.5 eV": 23, "0.75 eV": 23, "1 eV": 23, "1.25 eV": 26, "1.5 eV": 21, "2 eV": 21, "3 eV": 12, "5 eV": 7.2}, "colour_CIELAB": {"L*": 79, "a*": -4, "b*": 5, "C*": 6}, "sunlight_absorbed_by_an_opaque_piece_percent": 45, "daylight_through_a_10_nm_film_percent": 23, "width_of_hyperbolic_range_eV": 0.0, "absorption_of_a_small_sphere_in_water_um2_per_um3": {"400 to 700 nm": 16, "700 to 1350 nm": 5.5}, "mean_interband_ε2_from_800_to_2500_nm": 23}, "structure": {"cell": {"a": 10.89, "b": 7.677, "c": 8.583, "beta": 129.21}, "sites": [["Co", "2a", 0, 0, 0], ["Co", "4f", 0.25, 0.25, 0.5], ["Pt", "2b", 0, 0.5, 0], ["Te", "4i", 0.048, 0, 0.3342], ["Te", "4i", 0.4462, 0, 0.651], ["Te", "8j", 0.2085, 0.2391, 0.1733]], "relaxed_in": "r²SCAN+rVV10", "starting_structure": "a calculated one from the Alexandria database"}, "ground_state": {"method": "r²SCAN+rVV10", "program": "dft", "energy_above_hull_meV_per_atom": 19, "magnetic_order": "none"}, "notes_on_the_results": {"notes": ["The free electrons' plasma energy is 4.03 eV (4.6 nearly perpendicular to the ab plane, 4.4 along b and 3.0 at 5° from a). The plasmon is given for light polarised in the direction in which the crystal conducts best. That polarisation's ε₁ first rises through zero at 1.10 eV, but with an ε₂ of 25 that is too damped to count as a plasmon. The lowest zero that is sharp, or has little loss, is the plasmon at 18.81 eV.", "For light polarised in the direction in which the crystal conducts best, the ε₂ of the transitions between bands is already over 1 at 0.3 eV, the lowest energy that is looked at, so no onset is given. A clear window, in which it stays under 1 just above the plasmon, is looked for only where the plasmon lies under 5 eV.", "At 633 nm, by axis, ε is −1.6 + 22i nearly perpendicular to the ab plane, 0.34 + 22i along b and 6.5 + 18i at 5° from a. Depending on the polarisation, the reflectance runs from 48 to 57%, a contrast of 9 points.", "The absorption of a small sphere of it in water has no strong, clear peak between 0.5 and 5 eV, but rises to 65 μm² per μm³ by 5 eV. The sphere's plasmon needs ε₁ near −3.5 and a small ε₂.", "From 1.81 eV to 3.72 eV, ε₁ is negative for one polarisation and positive for another, and that is the widest of several such stretches. But to count as hyperbolic it has to be larger in size than ε₂ in both, and no such range is 0.05 eV wide. Within that stretch it comes nearest at 3.36 eV, where ε is −3.0 + 9.1i perpendicular to the ab plane and 3.7 + 12i along a."]}, "run_times": {"this_property": ["r²SCAN+rVV10 single point with independent-particle optics (12 atoms, 245 k-points, 198 bands, k·p interpolation between the k-points): 98 s on 16 vCPUs (AMD EPYC)."]}}